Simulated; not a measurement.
{"material": "amorphous ErLaO₃ on Si", "family": "amorphous insulators on silicon, germanium and other cubic channels", "design": {"channel": "Si", "host": "La", "guest": "Er", "share": 0.5, "nitrogen": 0}, "what": "one cell of amorphous ErLaO₃", "formula": "Er19La19O57", "method": "Quenched from the melt with the learned potential PET-MAD, which also gave the vibrations, and relaxed with its cell in r²SCAN (our DFT code). The gap with vibrations is from one snapshot, so its difference from the gap at rest is noisy. A gap is at Γ. It passes over one filled level for every 20 anions, and up to as many empty ones that are spread over fewer than ten atoms. The optical permittivity is from r²SCAN in VASP.", "check_against_measurements": {"summary": "This method failed its check, against internal photoemission from one group on 12 channels and photoemission from seven groups on silicon. Between channels, a change in the insulator's conduction edge over the channel's valence edge was 0.68 eV off (root mean square), where 0.5 was allowed and predicting no change gives 0.70. A change of insulator was 0.69 eV off for electrons, against 0.64, and 0.87 for holes, against 0.92. Without silica, both were about twice as far off as predicting no change. Against internal photoemission, the conduction edges of insulators other than silica lay 0.5 eV too low on silicon, on average, and 0.5 eV too high on germanium. Barriers for holes were 0.7 eV too high on average, and Al₂O₃'s and HfO₂'s on silicon 0.9 to 2.3 eV too high. Nine of the alloy channels weren't compared, SiGe among them. The channel's gap, which the barrier for electrons subtracts, is unchecked, as are the density, the permittivity and the bonds.", "properties": {}}, "known_limit": "Where our DFT code holds a lanthanide's 4f shell in the core, it uses pslibrary's PAW files with an added f projector. That projector was set by agreement with VASP, so a repeat in VASP isn't wholly independent.", "caveats": ["The learned potential treated Er as Y. DFT has Er with its 4f shell in the core, so the edges leave out any 4f levels.", "By our own rule, a cell is partly crystallised if its cations' strongest Bragg peak is over half a perfect crystal's. Glassy ones have 0.15 to 0.4 of it, and some lie between.", "The hybrid's gaps of these glasses can miss those of real films by about 2 eV either way. Silica's is 9.9 eV against a measured 8.9 (Afanas'ev and Stesmans, 2000)."], "quench_ps": 13.8, "partly_crystallised": false, "density_g_cm3": 7.417, "optical_permittivity_zz": 4.052, "gap_ev": {"r2scan": 3.897, "hse06": 4.897, "dielectric_dependent_pbe0": 5.603, "dielectric_dependent_pbe0_with_vibrations": 5.313}, "cations": {"Er": {"anions_around": 5.947, "median_bond_angstrom": 2.237}, "La": {"anions_around": 6.684, "median_bond_angstrom": 2.468}}, "largest_force_left_ev_angstrom": 0.052, "structure_from_learned_potential": {"lattice_angstrom": [[11.606, 0.0, 0.0], [0.0, 11.606, 0.0], [0.0, 0.0, 11.606]], "sites_fractional": [["O", 0.5286, 0.206, 0.5715], ["Er", 0.9069, 0.7459, 0.9542], ["La", 0.6833, 0.9398, 0.1652], ["O", 0.8073, 0.8047, 0.1003], ["La", 0.041, 0.0502, 0.447], ["La", 0.0783, 0.4687, 0.1025], ["O", 0.4002, 0.6886, 0.5779], ["O", 0.6357, 0.4411, 0.4669], ["Er", 0.2079, 0.2525, 0.2628], ["O", 0.5292, 0.8229, 0.0876], ["Er", 0.7582, 0.9959, 0.4563], ["La", 0.8164, 0.4709, 0.8041], ["La", 0.0873, 0.9484, 0.8059], ["O", 0.9539, 0.105, 0.8749], ["O", 0.4724, 0.5865, 0.7977], ["Er", 0.8877, 0.2492, 0.9925], ["O", 0.0487, 0.6206, 0.9181], ["Er", 0.7593, 0.7994, 0.6721], ["La", 0.7946, 0.5603, 0.4777], ["O", 0.9916, 0.6147, 0.4358], ["O", 0.3403, 0.9161, 0.7806], ["O", 0.8927, 0.8707, 0.8042], ["O", 0.8695, 0.9784, 0.2995], ["O", 0.7475, 0.1142, 0.0576], ["Er", 0.329, 0.7338, 0.7494], ["O", 0.7486, 0.1806, 0.7178], ["La", 0.3044, 0.2889, 0.5574], ["La", 0.7267, 0.5227, 0.1356], ["Er", 0.4088, 0.6809, 0.1747], ["O", 0.9414, 0.4024, 0.6328], ["O", 0.8788, 0.3944, 0.1236], ["La", 0.5724, 0.228, 0.0635], ["O", 0.6659, 0.4215, 0.6892], ["Er", 0.5343, 0.5448, 0.6184], ["Er", 0.7101, 0.275, 0.5371], ["O", 0.6376, 0.3504, 0.2079], ["Er", 0.0865, 0.029, 0.1023], ["O", 0.612, 0.9243, 0.3493], ["O", 0.1294, 0.2395, 0.4507], ["Er", 0.3033, 0.5873, 0.4454], ["O", 0.5285, 0.5692, 0.0685], ["O", 0.7136, 0.33, 0.9285], ["O", 0.6281, 0.9319, 0.5898], ["O", 0.2413, 0.4444, 0.8393], ["La", 0.9251, 0.7642, 0.2745], ["La", 0.0896, 0.5201, 0.7482], ["O", 0.4371, 0.3254, 0.9424], ["O", 0.6521, 0.8563, 0.8229], ["O", 0.2719, 0.8481, 0.1474], ["O", 0.7711, 0.6375, 0.2946], ["O", 0.876, 0.864, 0.532], ["La", 0.7507, 0.0285, 0.8597], ["O", 0.877, 0.6454, 0.6696], ["La", 0.951, 0.2094, 0.6941], ["Er", 0.4986, 0.0965, 0.3611], ["O", 0.381, 0.7526, 0.351], ["O", 0.8542, 0.3702, 0.4039], ["O", 0.0802, 0.0596, 0.6443], ["O", 0.3786, 0.2497, 0.3531], ["O", 0.1109, 0.8487, 0.4197], ["O", 0.05, 0.874, 0.9976], ["O", 0.6726, 0.1641, 0.3795], ["O", 0.3941, 0.9751, 0.4686], ["Er", 0.0371, 0.4162, 0.453], ["La", 0.5602, 0.2784, 0.784], ["O", 0.2186, 0.3122, 0.0846], ["Er", 0.5065, 0.3955, 0.3452], ["Er", 0.5191, 0.8129, 0.4731], ["Er", 0.3786, 0.5072, 0.9542], ["O", 0.1838, 0.4771, 0.5599], ["Er", 0.2668, 0.8989, 0.332], ["O", 0.872, 0.1457, 0.507], ["O", 0.35, 0.2023, 0.7303], ["O", 0.4098, 0.4485, 0.5164], ["La", 0.4644, 0.0318, 0.6774], ["O", 0.7658, 0.6103, 0.9403], ["O", 0.3475, 0.7343, 0.94], ["La", 0.3914, 0.9453, 0.9969], ["O", 0.0242, 0.6673, 0.1438], ["O", 0.2649, 0.5762, 0.0929], ["O", 0.995, 0.1852, 0.142], ["La", 0.2468, 0.2494, 0.9028], ["O", 0.1742, 0.0583, 0.2707], ["O", 0.4051, 0.5349, 0.297], ["Er", 0.0212, 0.7474, 0.562], ["O", 0.1467, 0.7359, 0.706], ["O", 0.9837, 0.3573, 0.8677], ["Er", 0.1712, 0.7283, 0.0326], ["O", 0.6446, 0.6858, 0.5586], ["O", 0.125, 0.4201, 0.2877], ["La", 0.8318, 0.2393, 0.2666], ["O", 0.2165, 0.0553, 0.9709], ["O", 0.4951, 0.0711, 0.168], ["La", 0.5863, 0.708, 0.9293], ["O", 0.5473, 0.0914, 0.8751]]}, "structure_after_r2scan": {"lattice_angstrom": [[11.238, -0.085, -0.251], [-0.085, 11.853, -0.099], [-0.251, -0.099, 11.317]], "sites_fractional": [["O", 0.5169, 0.1995, 0.5396], ["Er", 0.898, 0.7448, 0.9371], ["La", 0.6977, 0.9446, 0.168], ["O", 0.841, 0.8151, 0.1066], ["La", 0.0516, 0.0476, 0.4499], ["La", 0.0963, 0.4889, 0.1198], ["O", 0.3735, 0.6891, 0.5641], ["O", 0.6203, 0.4356, 0.4891], ["Er", 0.1889, 0.2279, 0.2398], ["O", 0.5475, 0.8207, 0.0876], ["Er", 0.7598, 0.9869, 0.4689], ["La", 0.7957, 0.4662, 0.8179], ["La", 0.1055, 0.9699, 0.7845], ["O", 0.959, 0.1129, 0.8638], ["O", 0.4538, 0.61, 0.7945], ["Er", 0.9054, 0.2483, 0.9983], ["O", 0.0388, 0.6207, 0.9641], ["Er", 0.7586, 0.7934, 0.665], ["La", 0.7871, 0.5605, 0.4887], ["O", 0.0195, 0.5883, 0.5233], ["O", 0.3286, 0.9228, 0.7631], ["O", 0.9243, 0.9127, 0.6738], ["O", 0.8754, 0.9749, 0.3199], ["O", 0.7628, 0.1162, 0.0624], ["Er", 0.3231, 0.7426, 0.7447], ["O", 0.7366, 0.1948, 0.7081], ["La", 0.2787, 0.2716, 0.5459], ["La", 0.7359, 0.4927, 0.141], ["Er", 0.4367, 0.6787, 0.1677], ["O", 0.8601, 0.4042, 0.6258], ["O", 0.9107, 0.3797, 0.1372], ["La", 0.5765, 0.2239, 0.0661], ["O", 0.609, 0.4467, 0.7375], ["Er", 0.5037, 0.5473, 0.616], ["Er", 0.7136, 0.2719, 0.5255], ["O", 0.6193, 0.3435, 0.2202], ["Er", 0.0993, 0.0076, 0.0864], ["O", 0.6132, 0.9157, 0.3559], ["O", 0.0881, 0.2431, 0.394], ["Er", 0.2924, 0.5877, 0.4027], ["O", 0.5429, 0.5725, 0.0588], ["O", 0.7232, 0.3274, 0.9519], ["O", 0.628, 0.9285, 0.6096], ["O", 0.2319, 0.463, 0.8437], ["La", 0.9308, 0.7688, 0.2882], ["La", 0.0701, 0.5298, 0.7492], ["O", 0.4309, 0.3284, 0.9441], ["O", 0.7402, 0.8409, 0.8529], ["O", 0.2595, 0.8932, 0.1215], ["O", 0.8165, 0.6041, 0.2924], ["O", 0.8387, 0.7833, 0.4882], ["La", 0.7576, 0.0393, 0.8403], ["O", 0.8749, 0.6584, 0.7309], ["La", 0.9613, 0.2323, 0.6874], ["Er", 0.4926, 0.0899, 0.3558], ["O", 0.379, 0.7523, 0.3322], ["O", 0.845, 0.3648, 0.3937], ["O", 0.1265, 0.1101, 0.6365], ["O", 0.3657, 0.2363, 0.3332], ["O", 0.1021, 0.8521, 0.4451], ["O", 0.0503, 0.8705, 0.9596], ["O", 0.68, 0.1405, 0.3735], ["O", 0.3907, 0.9652, 0.4609], ["Er", 0.0269, 0.4146, 0.4511], ["La", 0.5499, 0.2729, 0.7778], ["O", 0.1989, 0.3288, 0.0817], ["Er", 0.4907, 0.3853, 0.3541], ["Er", 0.5067, 0.8114, 0.4714], ["Er", 0.3884, 0.5076, 0.9446], ["O", 0.1162, 0.3677, 0.6183], ["Er", 0.2398, 0.8715, 0.3123], ["O", 0.8755, 0.1423, 0.5086], ["O", 0.3525, 0.2117, 0.7264], ["O", 0.3672, 0.4483, 0.5072], ["La", 0.4498, 0.0362, 0.6593], ["O", 0.7682, 0.6058, 0.9649], ["O", 0.3526, 0.7597, 0.9399], ["La", 0.3987, 0.9574, 0.9913], ["O", 0.1217, 0.7348, 0.2177], ["O", 0.2854, 0.5894, 0.085], ["O", 0.0158, 0.1632, 0.1391], ["La", 0.2275, 0.2672, 0.8893], ["O", 0.1734, 0.0433, 0.2753], ["O", 0.4388, 0.5441, 0.2985], ["Er", 0.0154, 0.7616, 0.5821], ["O", 0.1369, 0.7353, 0.7342], ["O", 0.9842, 0.3588, 0.8639], ["Er", 0.1813, 0.7409, 0.0294], ["O", 0.6261, 0.6808, 0.5699], ["O", 0.1552, 0.4694, 0.3245], ["La", 0.8571, 0.2119, 0.2776], ["O", 0.2176, 0.0724, 0.9613], ["O", 0.5041, 0.0638, 0.1599], ["La", 0.5954, 0.7112, 0.9267], ["O", 0.5529, 0.0772, 0.869]]}, "run_times": ["r²SCAN and HSE06 on the channel's crystal in our DFT code (8 atoms): 26 s on 16 vCPUs (Intel Xeon).", "melt, quench and vibrations of the glass with PET-MAD, 6 runs (95 atoms): 1,149 to 1,726 s each on 4 vCPUs (AMD EPYC).", "r²SCAN relaxation of the glass in our DFT code, 6 runs (95 atoms): 202 to 546 s each on 16 vCPUs (AMD EPYC, Intel Xeon).", "levels of the glass in our DFT code, once with HSE06 and twice with dielectric-dependent PBE0, 6 runs (95 atoms): 272 to 396 s each on 16 vCPUs (AMD EPYC).", "melt and quench of the insulator on the channel with PET-MAD, 10 runs (209 atoms): 539 to 1,199 s each on 16 vCPUs (AMD EPYC, Intel Xeon).", "r²SCAN relaxation of the stack in our DFT code, 10 runs (209 atoms): 156 to 407 s each on 16 vCPUs (AMD EPYC, Intel Xeon)."]}